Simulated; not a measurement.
{"formula": "Tl2MoCl2F4", "space_group": "C2/m", "property": "relaxed structure and formation energy", "method": {"name": "r²SCAN+U (U = 2.7 eV on Mo)", "program": "our DFT code", "known_error": "On oxides and halides with a U in our tests, it missed measured formation enthalpies by 0.03 eV per atom and volumes by 1% on average. Its competing phases and elements may have used any of our builds. Put on one zero, their energies agreed within 0.13 meV per atom in nine of ten, but about one magnetic run in fifty ended in another state."}, "notes": ["A learned potential took the relaxation's first steps, and DFT finished it. No distortion of lower symmetry was looked for, except any that an order of spins or orbitals brings, so the crystal may be unstable against one.", "The values with spin–orbit coupling rest on a further run, with no atom moved and the spins started along c. All the others leave it out. In our tests on six compounds, our DFT code and VASP differed by 0.01 eV per atom on average in the coupling's effect on the formation energy.", "The hull is built from a list of measured and predicted phases of these elements, in the same method. Most of those were relaxed by a learned potential and then loosely by DFT, which in a few left the potential's cell as it was.", "The energies of the metals with a U, and of O₂, F₂ and Cl₂, each have a shift that is fitted to measured formation enthalpies.", "In our tests on fluorides of Cr and Co, the method favoured the metal's higher valence by about 0.2 eV per metal atom, which bears on the energy above the hull.", "The formation energy is relative to hcp Tl, Mo's fitted energy, Cl₂'s fitted energy and F₂'s fitted energy.", "Our list of phases has no other structure of this formula, so none was compared.", "Its gap is called direct or indirect in the zone of the magnetic cell, which is twice as large as the crystal's primitive cell and folds its bands.", "The gap in r²SCAN+U may be too narrow, but a U on Mo or W can also open a gap in a crystal that is really a metal.", "r²SCAN+U can choose the wrong magnetic order, or give one to a crystal that really has none."], "caution": "Some of these results are doubtful; see the notes after them.", "structure": {"cell": {"a": 11.736, "b": 6.208, "c": 5.209, "beta": 94.07}, "sites": [["Tl", "4i", 0.3552, 0, 0.3362], ["Mo", "2a", 0, 0, 0], ["Cl", "4i", 0.1869, 0, 0.8158], ["F", "8j", 0.0536, 0.2249, 0.2369]], "relaxed_in": "r²SCAN+U (U = 2.7 eV on Mo)", "before_relaxation": {"source": "a calculated one, made by putting other elements into a structure from the Materials Project or the Crystallography Open Database and relaxing it with the learned potential PET-OMat", "space_group": "C2/m", "cell": {"a": 12.114, "b": 6.158, "c": 5.532, "beta": 93.51}, "sites": [["Tl", "4i", 0.3548, 0, 0.3476], ["Mo", "2a", 0, 0, 0], ["Cl", "4i", 0.1872, 0, 0.8441], ["F", "8j", 0.0447, 0.23, 0.2335]]}}, "values": {"formation_energy_eV_per_atom": -2.055, "energy_above_hull_meV_per_atom": 0, "band_gap_eV": 2.11, "gap_is_direct": false, "least_direct_gap_eV": 2.2, "density_g_per_cm3": 5.72, "volume_Å3_per_atom": 21.03, "magnetic_order": "antiferromagnetic", "kind_of_order_is_decided_in_this_method": false, "net_moment_μB_per_formula_unit": 0.0, "formation_energy_with_spin_orbit_eV_per_atom": -2.012, "band_gap_with_spin_orbit_eV": 2.11, "dimensions_of_bonding": 3, "is_polar": false, "nearest_neighbours_Å": {"Mo–F": 1.94, "Mo–Cl": 2.46, "Tl–F": 2.94}, "neighbours": {"Tl": "4 F (2 at 2.94 and 2 at 2.96 Å) and 4 Cl (2 at 3.23, 1 at 3.24 and 1 at 3.29 Å)", "Mo": "4 F at 1.94 Å and 2 Cl at 2.46 Å [MoF₄Cl₂ octahedron]", "Cl": "1 Mo at 2.46 Å and 4 Tl (2 at 3.23, 1 at 3.24 and 1 at 3.29 Å)", "F": "1 Mo at 1.94 Å and 2 Tl at 2.94 and 2.96 Å"}, "shortest_distances_of_other_pairs_Å": {"Tl–Tl": 3.69}, "lowest_mixture_of_other_formulas": [{"formula": "Tl2Cl3", "space_group": "Pnma", "share_of_atoms": 0.37, "formation_energy_eV_per_atom": -1.093, "structure_is_from": "the Materials Project"}, {"formula": "Tl2MoF6", "space_group": "P-1", "share_of_atoms": 0.333, "formation_energy_eV_per_atom": -2.464, "structure_is_from": "OQMD"}, {"formula": "MoF3", "space_group": "R-3c", "share_of_atoms": 0.296, "formation_energy_eV_per_atom": -2.795, "structure_is_from": "the Materials Project"}], "energy_above_that_mixture_meV_per_atom": -1}, "notes_on_the_results": {"notes": ["The lowest orders that were compared lie within 1 meV per magnetic atom of each other, so in this method the crystal would order only below about 10 K, if at all, unless other pairs of spins couple more strongly.", "Through its 4 Cl and 4 F, Tl shares a face with 1 Tl, edges with 4 Tl and 2 Mo, and corners with 4 Tl and 4 Mo. Through its 2 Cl and 4 F, Mo shares edges with 4 Tl, and corners with 8 Tl.", "The magnetic order is undecided, since the lowest states are too close to rank with confidence.", "The gap depends on the order: in r²SCAN+U and on the same k-points, another state, with a net moment of 2.0 μB per formula unit, has a gap that is 0.09 eV narrower.", "Occupations of the d shells' natural orbitals, out of 1 for each spin, with U = 2.7 eV on Mo: Mo, majority 0.98 × 2, 0.34, 0.32, 0.23 and minority 0.32, 0.29, 0.19, 0.15, 0.14.", "The electrons with a U may settle in several states, and this is the lowest that a search found in this cell."]}, "run_times": {"relaxation_and_ground_state": ["Our DFT code, r²SCAN+U single point, 11 runs: from 5 s (9 atoms, 48 k-points, light settings) to 22 s (18 atoms, 24 k-points, spin-polarised, light settings) on 4 vCPUs, summing to 2.5 min.", "Our DFT code, r²SCAN+U single point, 2 runs (18 atoms, spin-polarised, light settings): 7 s (30 k-points) and 11 s (24 k-points) on 16 vCPUs (Intel Xeon).", "Our DFT code, r²SCAN+U search for the lowest filling of the orbitals, 2 runs (spin-polarised, light settings): 25 s (18 atoms, 8 k-points) and 57 s (9 atoms, 18 k-points) on 4 vCPUs (Intel Xeon).", "Our DFT code, r²SCAN+U relaxation, 3 runs (spin-polarised): from 16 s (9 atoms, 48 k-points, 8 steps) to 24 s (9 atoms, 192 k-points, 2 steps) on 16 vCPUs, summing to 63 s.", "Our DFT code, r²SCAN+U single point with band energies, 3 runs (18 atoms, spin-polarised): from 9 s (16 k-points, bands at 13 k-points) to 37 s (96 k-points, bands at 31 k-points) on 16 vCPUs (Intel Xeon), summing to 71 s.", "Our DFT code, r²SCAN+U+SOC single point with band energies (18 atoms, 16 k-points, bands at 13 k-points): 51 s on 16 vCPUs (Intel Xeon).", "Together these used 70 vCPU-minutes."]}}